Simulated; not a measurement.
{"formula": "GeS", "space_group": "Fm-3m", "property": "Bader charges", "method": {"name": "r²SCAN, with Bader's analysis of the density", "program": "our DFT code", "known_error": "In our tests on over 100 crystals, our DFT code's and VASP's mean charges of an element differed by 0.01 e in the median, and by about 0.3 e at most, in perchlorates, where our DFT code's match a calculation with all the electrons."}, "notes": ["A Bader charge is not an oxidation state: in a salt it's usually smaller, and in an alloy it also counts how the atoms share the space.", "Our own script averages the atoms' charges, and gives any maximum of the density on a bond between two like atoms of a non-metal or metalloid to those atoms.", "Electrons between the atoms, as in an electride, count as an atom's unless the density has a maximum there."], "caution": "The crystal's structure or ground state is in some doubt; see the notes after the results.", "structure": {"cell": {"a": 5.395}, "sites": [["Ge", "4a", 0, 0, 0], ["S", "4b", 0.5, 0.5, 0.5]], "relaxed_in": "r²SCAN", "starting_structure": "a calculated one from the Open Quantum Materials Database"}, "values": {"mean_charges_e": {"Ge": 0.89, "S": -0.89}, "mean_basin_volumes_Å3": {"Ge": 16.4, "S": 22.9}}, "ground_state": {"method": "r²SCAN", "program": "our DFT code", "energy_above_hull_meV_per_atom": 163, "magnetic_order": "none"}, "notes_on_the_results": {"notes": ["The remaining notes are on the crystal's structure and ground state.", "Another structure of this formula, a measured one (COD 2107064) in space group Pnma, whose strongest bonds, judged by their lengths, form layers, lies 119 meV per atom below the crystal.", "The ground state's bands, in r²SCAN, touch or overlap only slightly, and that functional can close a real gap."]}, "run_times": {"this_property": ["Our DFT code, r²SCAN single point with Bader charges (2 atoms, 1,024 k-points): 2 s on 4 vCPUs (Intel Xeon)."]}}